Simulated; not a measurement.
{"formula": "ZrSn(PO4)2", "space_group": "C2/m", "property": "refractive index and optical absorption", "method": {"name": "r²SCAN by independent particles, moved to HSE06's gap, without excitons, local fields, phonons or spin–orbit coupling", "program": "dft", "known_error": "In our tests on 54 crystals with direct gaps over 1.2 eV, it missed the refractive index measured below the gap by 3% on average, while Abbe numbers were about a quarter too high, and absorption near the edge was often only half the measured."}, "notes": ["Coordinates of k are in the reciprocal axes of the conventional cell.", "The remaining notes are on the crystal's structure and ground state.", "The gap in r²SCAN is typically 20 to 30% too narrow, by our tests."], "caution": "Some of these results are doubtful; see the notes after them.", "structure": {"cell": {"a": 8.357, "b": 5.371, "c": 7.499, "beta": 89.8}, "sites": [["Zr", "2a", 0, 0, 0], ["Sn", "2c", 0, 0, 0.5], ["P", "4i", 0.356, 0, 0.77], ["O", "4i", 0.2334, 0, 0.923], ["O", "4i", 0.2837, 0, 0.5866], ["O", "8j", 0.0373, 0.2647, 0.2038]], "relaxed_in": "r²SCAN", "starting_structure": "a calculated one from the Alexandria database"}, "values": {"refractive_index_at_long_wavelengths": 1.84, "electronic_permittivity": 3.38, "refractive_index_at_589_nm": 1.88, "refractive_index_at_589_nm_by_polarisation": {"along b": 1.83, "at 16° from a": 1.87, "at 17° from c": 1.92}, "birefringence_at_long_wavelengths": 0.08, "birefringence_at_589_nm": 0.087, "abbe_number": 32, "onset_of_direct_absorption_at_1_per_μm_eV": 5.11, "onset_above_band_gap_eV": 0.17, "onset_of_direct_absorption_at_10_per_μm_eV": 5.2, "direct_absorption_at_589_nm_per_μm": 0, "efficiency_of_an_ideal_solar_cell_0.5_μm_thick_by_direct_absorption_percent": 0.0}, "ground_state": {"method": "r²SCAN", "program": "dft", "energy_above_hull_meV_per_atom": 59, "magnetic_order": "none"}, "notes_on_the_results": {"notes": ["Every transition is moved up by 0.90 eV, which makes the least direct gap 5.10 eV, as in HSE06. The band gap in HSE06 is 4.94 eV, and without phonons nothing is absorbed between the two.", "The transition across r²SCAN's least direct gap, at the zone-boundary point k = (0, 0, 0.5), is weak: its Kane energy 2|p|²/m is 0.77 eV, as a mean over polarisations. The first transition at that point whose mean Kane energy is 1 eV or more lies 0.80 eV higher.", "The polarisations' onsets lie close together: their spread, from where one reaches 1 per μm to where all do, is 0.04 eV.", "Up to 12 eV, the mean ε₂, smoothed, has peaks of 2.5 at 5.4 eV, 6.7 at 7.2 eV and 3.3 at 8.5 eV.", "Spin–orbit coupling, which is left out, narrows the least direct gap by 0.08 eV, and may move the onsets by as much.", "The onsets share the error of HSE06's gap. In our tests on crystals other than halides to which it gave 4 to 6 eV, HSE06 missed 14 measured band gaps by 0.4 eV on average, nearly always too narrow, and 28 edges of absorption by as much, either way."]}, "run_times": {"this_property": ["HSE06 single point with band energies (12 atoms, 36 k-points, bands at 5 k-points): 15 s on 16 vCPUs (AMD EPYC).", "r²SCAN single point with independent-particle optics, 2 runs (12 atoms, 96 k-points): 13 s (1 k-point for the optics, 27 empty bands) and 3.8 min (42 empty bands) on 4 vCPUs (AMD EPYC).", "Together these used 20 vCPU-minutes."]}}